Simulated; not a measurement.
{"material": "amorphous Zr₈₁Y₁₉ oxynitride with 36% N", "family": "amorphous high-κ oxides", "design": {"base": "Zr", "second": "Y", "second_percent": 19, "third": null, "third_percent": 0, "fourth": null, "fourth_percent": 0, "nitrogen": 36}, "nominal_atomic_percent": {"N": 22.23, "O": 39.52, "Y": 7.27, "Zr": 30.98}, "method": "One cell of this glass, which learned potentials quenched from the melt and DFT then relaxed. One cell's values scatter about the glass's. Springs kept the hot anions from pairing. So fast a quench leaves more disorder than a real glass has, and the composition may really crystallise or unmix. VASP then calculated the cells in r²SCAN+rVV10 at one k-point, without spin. A cell counts as relaxed if no force is over 0.15 eV/Å. A learned potential proposes how the ions follow a strain or a field, and directions in which it slides are pinned. That can leave one cell's modulus a fifth too high. The moduli are Voigt's averages, an upper bound. Neighbours are counted within 1.32 times the cation's usual distance to its three nearest anions, and their means are over the cations. The mean bond length averages each kind of bond's median. The formation energy is from the elements' crystals and molecules, whose runs had their own cutoff and k-meshes, with no correction. The electrons' responses are plain r²SCAN's. The spectrum is of independent electrons on a finer mesh, with the empty bands raised by HSE06's shift. Tauc's line is fitted where α is 30,000 to 200,000 per cm, and no gap is given where it ends well below the cells' lowest transitions. The index is at 633 nm, from ε∞ in a finite field, with that spectrum's dispersion.", "check_against_measurements": {"summary": "Against measurements on dense films and bulk glasses of oxides and oxynitrides, this method's mean error, and its root-mean-square error in a change, were: density 1% low and 5% (45 cases); Young's modulus 18% low and 21% (29 cases); index 1% high and 3% (34 cases); dielectric constant κ 3% low and 37% (76 cases); Tauc gap 13% low and 23% (31 cases, and 1 with no value). Over amorphous materials of all sorts, they were 1% high and 2% for 50 bond lengths, and 1% high and 13% for 53 coordination numbers. No formation energy or thermal conductivity was compared.", "properties": {"density": {"bar": "met", "least_change_taken_as_resolved": "12%"}, "Young's modulus": {"bar": "missed, with an error in a change of 21% (23% among films), against a bar of 11% and 64% for predicting no change", "least_change_taken_as_resolved": "26%"}, "refractive index": {"bar": "missed, with an error in a change of 4.1% among films, against a bar of 3.5% and 19% for predicting no change", "least_change_taken_as_resolved": "7%"}, "dielectric constant κ": {"bar": "missed, with an error in a change of 37% (45% among films), against a bar of 15% and 90% for predicting no change", "least_change_taken_as_resolved": "57%"}, "Tauc gap": {"bar": "missed, with an error in a change of 23%, against a bar of 9% and 39% for predicting no change", "least_change_taken_as_resolved": "26%"}, "mean bond length": {"bar": "missed, with an error in a change of 2.7% among films, against a bar of 2% and 22% for predicting no change", "least_change_taken_as_resolved": "4%"}, "mean coordination number": {"bar": "missed, with an error in a change of 13% (15% among films), against a bar of 10% and 69% for predicting no change", "least_change_taken_as_resolved": "17%"}}}, "known_limit": "In the comparison with measurements, five of nine films with much La or Zr had a calculated κ of 1.6 to 1.8 times the measured one, though two of LaLuO₃ had a third too little. So a rise in κ that comes from adding either may not be real.", "atoms_in_the_cell": {"N": 21, "O": 39, "Y": 7, "Zr": 30}, "density_g_per_cm3": 5.437, "mean_coordination": 5.919, "mean_bond_length_angstrom": 2.187, "formation_energy_ev_per_atom": -2.96, "static_dielectric_constant": 30.84, "refractive_index": 2.427, "tauc_gap_ev": 3.388, "electronic_dielectric_constant": 5.527, "hse06_gap_between_levels_at_gamma_ev": 3.412, "failures": ["It gave no elastic constants. They came out unstable, which this method's noise can cause."], "structure_from_the_learned_potential": {"cubic_cell_side_angstrom": 10.918, "positions_angstrom": {"N": [[3.047, 10.357, 6.503], [2.697, 9.514, 3.919], [8.785, 9.416, 6.615], [4.844, 2.006, 6.07], [6.63, 7.963, 1.439], [3.684, 7.489, 6.394], [1.653, 9.357, 1.342], [3.856, 7.986, 9.117], [1.082, 6.854, 7.751], [9.915, 3.051, 3.814], [7.308, 1.973, 2.5], [5.436, 10.515, 3.869], [6.826, 4.097, 8.259], [3.379, 7.294, 0.872], [9.146, 3.1, 6.968], [9.627, 8.879, 9.506], [1.188, 4.012, 6.122], [6.896, 3.835, 4.886], [5.79, 9.471, 6.813], [0.248, 1.221, 6.493], [8.155, 9.487, 3.295]], "O": [[5.456, 5.461, 10.818], [9.318, 5.784, 4.577], [7.615, 10.283, 0.349], [6.757, 7.581, 4.745], [4.195, 2.085, 3.239], [1.982, 4.308, 0.388], [2.256, 1.474, 1.326], [10.4, 0.253, 1.359], [6.807, 8.343, 9.13], [7.621, 0.826, 5.399], [0.61, 9.305, 6.786], [3.562, 5.07, 8.126], [1.124, 1.794, 9.119], [3.936, 2.401, 8.417], [10.595, 4.468, 9.332], [1.662, 3.505, 3.192], [9.051, 0.699, 9.028], [8.439, 6.299, 9.997], [9.11, 6.323, 7.215], [1.912, 1.055, 3.95], [9.613, 8.128, 1.364], [4.295, 2.813, 0.199], [4.25, 4.937, 2.714], [10.474, 2.81, 1.014], [7.848, 2.831, 10.302], [0.152, 8.728, 4.114], [6.55, 0.721, 8.248], [0.34, 5.754, 2.336], [3.769, 0.027, 9.511], [1.31, 6.456, 4.823], [8.605, 4.803, 1.221], [4.338, 7.331, 3.616], [0.607, 6.667, 10.591], [3.952, 4.616, 5.507], [6.683, 5.566, 2.907], [1.543, 9.476, 9.498], [10.461, 0.389, 3.98], [6.036, 5.88, 6.628], [4.545, 10.252, 1.194]], "Y": [[10.364, 7.647, 5.923], [8.181, 7.113, 3.02], [8.647, 1.299, 0.608], [2.901, 5.965, 10.03], [2.82, 2.665, 5.086], [0.037, 10.771, 8.363], [2.083, 7.586, 2.859]], "Zr": [[0.236, 4.771, 4.162], [1.257, 10.421, 5.189], [2.366, 5.764, 6.497], [5.081, 6.561, 1.614], [4.954, 3.829, 7.277], [10.878, 4.712, 0.631], [10.276, 6.403, 8.842], [10.043, 9.724, 2.721], [7.8, 2.254, 8.379], [2.421, 8.632, 7.713], [5.447, 5.792, 4.575], [3.375, 0.099, 2.705], [8.04, 8.21, 10.756], [5.367, 7.623, 7.737], [7.238, 4.747, 10.365], [2.963, 1.745, 10.086], [6.035, 1.706, 4.294], [4.578, 0.489, 7.488], [0.256, 3.009, 7.64], [4.296, 9.02, 5.072], [0.426, 1.796, 2.563], [3.303, 9.19, 10.833], [0.27, 8.635, 0.013], [9.479, 1.687, 5.333], [7.949, 4.802, 6.414], [7.802, 9.913, 8.263], [3.351, 3.43, 1.806], [8.025, 3.777, 3.012], [7.31, 9.604, 5.218], [6.474, 9.927, 2.026]]}}, "structure_relaxed_by_dft": {"cubic_cell_side_angstrom": 10.932, "positions_angstrom": {"N": [[3.062, 10.344, 6.509], [2.697, 9.517, 3.92], [8.801, 9.459, 6.616], [4.846, 2.007, 6.085], [6.658, 7.974, 1.45], [3.702, 7.502, 6.406], [1.716, 9.393, 1.347], [3.852, 7.983, 9.134], [1.081, 6.884, 7.72], [9.937, 3.059, 3.812], [7.34, 1.947, 2.498], [5.427, 10.536, 3.87], [6.832, 4.096, 8.282], [3.391, 7.29, 0.883], [9.152, 3.112, 6.965], [9.646, 8.868, 9.511], [1.196, 4.025, 6.121], [6.911, 3.839, 4.884], [5.812, 9.472, 6.844], [0.25, 1.233, 6.485], [8.145, 9.482, 3.314]], "O": [[5.469, 5.493, 10.824], [9.333, 5.794, 4.621], [7.632, 10.291, 0.349], [6.765, 7.575, 4.764], [4.2, 2.086, 3.244], [1.961, 4.319, 0.408], [2.262, 1.496, 1.323], [10.426, 0.21, 1.35], [6.814, 8.325, 9.148], [7.607, 0.827, 5.404], [0.611, 9.333, 6.797], [3.565, 5.084, 8.135], [1.099, 1.798, 9.122], [3.875, 2.41, 8.386], [10.635, 4.512, 9.351], [1.67, 3.505, 3.217], [9.046, 0.686, 9.05], [8.475, 6.292, 10.035], [9.124, 6.354, 7.248], [1.92, 1.043, 3.941], [9.635, 8.146, 1.378], [4.284, 2.866, 0.178], [4.257, 4.945, 2.712], [10.488, 2.807, 1.015], [7.925, 2.852, 10.292], [0.15, 8.744, 4.128], [6.536, 0.709, 8.286], [0.325, 5.762, 2.346], [3.765, 0.051, 9.519], [1.326, 6.458, 4.823], [8.634, 4.818, 1.248], [4.343, 7.332, 3.623], [0.621, 6.722, 10.617], [3.955, 4.61, 5.508], [6.69, 5.575, 2.908], [1.545, 9.496, 9.516], [10.474, 0.407, 3.973], [6.047, 5.848, 6.64], [4.572, 10.278, 1.174]], "Y": [[10.388, 7.663, 5.947], [8.21, 7.098, 3.024], [8.674, 1.289, 0.578], [2.938, 5.942, 10.073], [2.81, 2.649, 5.102], [0.026, 10.793, 8.374], [2.088, 7.57, 2.86]], "Zr": [[0.243, 4.781, 4.163], [1.26, 10.432, 5.195], [2.369, 5.766, 6.498], [5.102, 6.569, 1.618], [4.958, 3.837, 7.278], [10.855, 4.734, 0.614], [10.307, 6.462, 8.868], [10.026, 9.739, 2.756], [7.804, 2.251, 8.377], [2.422, 8.632, 7.73], [5.443, 5.804, 4.573], [3.363, 0.082, 2.69], [8.046, 8.2, 10.776], [5.371, 7.602, 7.762], [7.251, 4.746, 10.355], [2.945, 1.774, 10.085], [6.024, 1.706, 4.301], [4.579, 0.482, 7.528], [0.248, 3.027, 7.638], [4.289, 9.041, 5.077], [0.435, 1.801, 2.546], [3.321, 9.201, 10.854], [0.272, 8.702, 0.048], [9.474, 1.689, 5.317], [7.982, 4.84, 6.41], [7.793, 9.912, 8.274], [3.347, 3.436, 1.815], [8.028, 3.763, 3.013], [7.315, 9.61, 5.24], [6.484, 9.946, 2.015]]}}, "run_times": ["melt and quench on the learned potential PET-MAD-S 1.6 (with VASP's single points, to correct its pressure), 6 runs (97 to 102 atoms): 5,136 to 12,923 s each on 4 vCPUs (AMD EPYC, Intel Xeon).", "r²SCAN+rVV10 relaxation in VASP, 6 runs (97 to 102 atoms): 313 to 705 s each on 16 vCPUs (AMD EPYC).", "r²SCAN response to a field in VASP, 4 runs (97 to 102 atoms): 1,271 to 3,689 s each on 16 vCPUs (AMD EPYC, Intel Xeon).", "r²SCAN+rVV10 force constants in VASP, 4 runs (97 to 102 atoms): 554 to 747 s each on 16 vCPUs (AMD EPYC).", "r²SCAN+rVV10 elastic constants in VASP, 5 runs (99 to 102 atoms): 642 to 1,251 s each on 16 vCPUs (AMD EPYC, Intel Xeon).", "HSE06 levels in VASP, 4 runs (97 to 102 atoms): 213 to 367 s each on 16 vCPUs (AMD EPYC, Intel Xeon).", "r²SCAN optical spectrum in VASP, 4 runs (97 to 102 atoms): 640 to 1,468 s each on 16 vCPUs (AMD EPYC, Intel Xeon).", "r²SCAN+rVV10 elastic constants in VASP, with no result: 1,060 s on 16 vCPUs (AMD EPYC)."]}